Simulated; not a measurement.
{"formula": "Zn8TeSe7", "space_group": "F-43m", "property": "point defect", "of": {"defect": "Se on Zn's site", "site": ["Zn", "16e", 0.1299, 0.1299, 0.1299]}, "method": {"name": "r²SCAN supercell at one k-point, searched from several starting structures in PBEsol, corrected for its size, and set against HSE06's band edges, with the energies of the states that are stable or nearly so from a larger supercell of 128 atoms", "program": "VASP 6.6.1, with our DFT code for the band edges and the permittivity, and pydefect 0.10.1 for the correction", "known_error": "This sort of defect wasn't checked systematically, but donors' levels deeper than 0.1 eV were 0.4 eV from measured ones on average, and anion vacancies' 0.6 eV; formation energies were 0.5 eV off for Schottky and Frenkel pairs, nearly all in halides, and a like calculation of neutral oxygen vacancies was 0.8 eV off; those tests had no larger supercell."}, "notes": ["The remaining notes are on the crystal's structure and ground state.", "The gap in r²SCAN is typically 20 to 30% too narrow, by our tests.", "With spin–orbit coupling a gap in r²SCAN is usually too narrow, so it needn't be nearer the real one than the gap without."], "caution": "Some of these results are doubtful; see the notes after them.", "values": {"host_band_gap_eV": 2.12, "stable_charges": [2, 1, 0, -1, -2], "transition_levels": [{"charges": "+2/+1", "above_valence_band_eV": 0.22, "below_conduction_band_eV": 1.91}, {"charges": "+1/0", "above_valence_band_eV": 0.49, "below_conduction_band_eV": 1.63}, {"charges": "0/-1", "above_valence_band_eV": 1.72, "below_conduction_band_eV": 0.41}, {"charges": "-1/-2", "above_valence_band_eV": 1.73, "below_conduction_band_eV": 0.39}], "formation_energy_with_fermi_level_at_valence_band_top_eV": {"+2": 1.88, "+1": 2.1, "0": 2.59, "-1": 4.31, "-2": 6.04}, "formation_energy_with_fermi_level_in_mid_gap_eV": 2.59, "growth_for_these_energies": {"favours_the_defect": "most", "chemical_potentials_from_elements_at_0_K_eV": {"Se": -0.56, "Zn": -1.14}, "in_equilibrium_with": ["the phases into which the crystal would decompose, in its place", "elemental Te", "solid ZnSe from the Materials Project"]}, "opposite_growth": {"chemical_potentials_from_elements_at_0_K_eV": {"Se": -1.7, "Zn": 0.0}, "in_equilibrium_with": ["the phases into which the crystal would decompose, in its place", "elemental Zn", "solid ZnTe from the Materials Project"], "adds_to_formation_energy_eV": 2.27}, "unpaired_electrons": {"+2": 0, "+1": 1, "0": 0, "-1": 1, "-2": 0}, "capture_of_a_carrier": {"charge_before": 1, "captures": "electron", "zero_phonon_line_eV": 1.63, "relaxation_energy_eV": 0.47, "mean_phonon_energy_meV": 20, "huang_rhys_factor": 23.2, "classical_barrier_to_nonradiative_capture_eV": 0.71, "emission_peak_if_radiative_eV": 1.16, "emission_width_at_300_K_eV": 0.38}}, "structure": {"cell": {"a": 11.449}, "sites": [["Zn", "16e", 0.1299, 0.1299, 0.1299], ["Zn", "16e", 0.6247, 0.6247, 0.6247], ["Te", "4a", 0, 0, 0], ["Se", "4b", 0.5, 0.5, 0.5], ["Se", "24g", 0.5005, 0.25, 0.25]], "relaxed_in": "r²SCAN", "starting_structure": "an ordered model of a disordered alloy, made by putting other elements into a structure from the Materials Project or the Crystallography Open Database and relaxing it with the learned potential PET-OMat"}, "ground_state": {"method": "r²SCAN", "program": "our DFT code", "energy_above_hull_meV_per_atom": 13, "magnetic_order": "none"}, "notes_on_the_results": {"notes": ["Charges from +4 to −2 were calculated, in a supercell of 64 atoms whose images lie 11.4 Å apart. There, at one mean-value k-point, away from Γ, VASP relaxed 52 defect structures with PBEsol, and then, with r²SCAN, the best at each charge that the defect held. A relaxation stops, often at its first step in the second functional, once it is predicted to gain under 4 meV more in the first or 8 meV in the second, and that gain is counted. One that runs out of steps may have up to 50 meV left. The size correction (after Kumagai and Oba) uses a static permittivity of 9.7. Each of two sites of Zn had its own search through the charges. The numbers here are for the site Zn1, on which the defect costs least in r²SCAN, to within 0.05 eV, at a charge of 0.", "Aligned by the mean electrostatic potential, HSE06's valence-band top lies 0.31 eV below r²SCAN's, and its conduction-band bottom 0.22 eV above r²SCAN's, whose gap is 1.60 eV with the supercell's settings. These values leave out spin–orbit coupling, which narrows the ground state's gap by 0.16 eV. Unless it is said below, a deep level stays put while those edges move, so its depth changes by that edge's shift.", "With r²SCAN, VASP also relaxed the states that are stable or nearly so in a larger supercell, of 128 atoms whose images lie 16.2 Å apart, and corrected them likewise. That changed their energies by +0.01 eV at +2, +0.05 eV at +1, +0.04 eV at 0, +0.09 eV at −1 and +0.19 eV at −2. The results include those changes, while the structures, the relaxation that follows a capture and any other state's energy are the first cell's. Counting from the valence-band top, the first cell alone gave (+2/+1) at 0.18 eV; (+1/0) at 0.51 eV; (0/−2) at 1.65 eV.", "At a charge of +2, it has 3 Se at 2.52 to 2.69 Å and 1 Te at 2.68 Å, where Zn had 3 Se at 2.45 Å and 1 Te at 2.58 Å. At a charge of +1, with one unpaired electron and 80% of the atoms' spin on two Se, it has 3 Se at 2.59 to 3.06 Å and 1 Te at 2.64 Å, where Zn had 3 Se at 2.45 Å and 1 Te at 2.58 Å, and lies 0.6 Å off the site. At a charge of 0, it has 2 Se at 2.59 Å and 1 Te at 2.63 Å, where Zn had 3 Se at 2.45 Å and 1 Te at 2.58 Å, and lies 1.0 Å off the site. At a charge of −1, with one unpaired electron and 82% of the atoms' spin on one Se and one Te, it has 2 Se at 2.55 Å and 1 Te at 3.01 Å, where Zn had 3 Se at 2.45 Å and 1 Te at 2.58 Å, and lies 1.2 Å off the site. At a charge of −2, it has 2 Se at 2.43 to 2.92 Å and 2 Zn at 2.45 to 2.63 Å, where Zn had 3 Se at 2.45 Å and 1 Te at 2.58 Å, and lies 1.7 Å off the site, and one Se atom has moved 1.3 Å away from the defect's site.", "These energies put the crystal 13 meV per atom above its competing phases of other formulas, which is within the functional's error, so it is taken as level with them, which narrows the chemical potentials' range or fixes them.", "At a charge of +1 the defect can capture an electron from the conduction-band bottom, which frees 1.63 eV. The atoms then move, by 4.4 amu^½ Å in mass-weighted distance, and give 0.47 eV to phonons, so the emission peaks at 1.16 eV. Of that relaxation, 0.07 eV is the correction for the cell's size, mostly for the ions' polarisation beyond it. The motion and its forces are only those within the cell. By the forces that set off that motion, the phonons' mean energy is 20 meV, and so the Huang–Rhys factor is 23. That makes the band 0.23 eV wide at half its height in the cold, and 0.38 eV at 300 K. The two states' parabolas cross 0.71 eV up, which is the classical barrier to capture without light. Any error in HSE06's gap passes into these energies. Stiff modes rule the phonons' mean energy, so the Huang–Rhys factor is a lower bound. In our tests in GaN, this method's emission peaks were 0.15 to 0.9 eV too low.", "That near the valence-band top, and at so high a charge, (+2/+1) may not lie in the gap at all, given the error of the correction for the cell's size.", "The levels on the other site are only for information, and are from r²SCAN's energies in the first supercell, counted from HSE06's valence-band top. On Zn2 it costs 0.19 eV more in mid-gap, and has (+1/0) at 0.42 eV; (0/−1) at 1.43 eV; (−1/−2) at 1.60 eV.", "The level (+2/+1) lies inside r²SCAN's own valence band, and would leave the gap if it moved with that edge to HSE06's. The charge −1 is stable by only 0.01 eV, which is within this method's error, so it may not be stable at all. Only the nearest neighbours are listed, so longer bonds may be left out. An element's sites are numbered in the order in which the structure lists them."]}, "run_times": {"this_property": ["Our DFT code, r²SCAN single point (16 atoms, 3×3×3 k-mesh): 9 s on 4 vCPUs (Intel Xeon 6975P-C).", "Our DFT code, HSE06 single point with band energies (16 atoms, 3×3×3 k-mesh, bands at 1 k-point): 46 s on 16 vCPUs (AMD EPYC).", "Our DFT code, r²SCAN single point with band energies (16 atoms, 4×4×4 k-mesh, bands at 4 k-points): 11 s on 4 vCPUs (AMD EPYC).", "Our DFT code, r²SCAN DFPT Γ-point phonons, permittivity and Born charges with their ground state (16 atoms, 4×4×4 k-mesh, 4×4×4 k-mesh for the density and further k-points of its own for the field's response): 81 s on 16 vCPUs (AMD EPYC).", "pydefect, finite-size charge corrections, 53 runs: 1 to 3 s each on 4 vCPUs, summing to 1.8 min.", "Its runs, timed or not, include those on the perfect crystal, and any on an element, but not those behind its hull of competing phases."]}}